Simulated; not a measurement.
{"formula": "Sn3GeSe4", "space_group": "Pm", "property": "band gap", "method": {"name": "HSE06, without phonons or spin–orbit coupling, but for the values that name the coupling", "program": "dft"}, "notes": ["HSE06's band edges were sought on its k-mesh, at points where the ground state's bands lie at or near their edges, and where its own levels pointed to a narrower gap. So a place that symmetry doesn't fix is usually taken from those bands, and is only rough.", "The change that spin–orbit coupling makes to the gap is from HSE06 made self-consistent with it.", "Coordinates of k are in the reciprocal axes of the conventional cell."], "values": {"band_gap_eV": 0.95, "gap_type": "indirect", "valence_top_at": "near k = (0.43, 0, 0.29)", "conduction_bottom_at": "near k = (0, 0.33, 0)", "least_direct_gap_eV": 1.43, "least_direct_gap_at": "near k = (0.42, 0, −0.37)", "band_gap_with_spin_orbit_eV": 0.91, "least_direct_gap_with_spin_orbit_eV": 1.37}, "structure": {"cell": {"a": 4.579, "b": 4.039, "c": 11.367, "beta": 90.19}, "sites": [["Sn", "1a", 0, 0, 0], ["Sn", "1a", 0.2706, 0, 0.4906], ["Sn", "1b", 0.4959, 0.5, 0.7297], ["Ge", "1b", 0.7556, 0.5, 0.2351], ["Se", "1a", 0.3972, 0, 0.2528], ["Se", "1a", 0.8991, 0, 0.7574], ["Se", "1b", 0.4025, 0.5, 0.9668], ["Se", "1b", 0.8691, 0.5, 0.4547]], "relaxed_in": "r²SCAN+rVV10", "starting_structure": "a calculated one from the Open Quantum Materials Database"}, "ground_state": {"method": "r²SCAN+rVV10", "program": "dft", "energy_above_hull_meV_per_atom": 14, "band_gap_eV": 0.77, "band_gap_with_spin_orbit_eV": 0.74, "magnetic_order": "none"}, "notes_on_the_results": {"on_the_method": {"known_error": "In our tests on 27 semiconductors to which it gave under 1 eV, HSE06 missed the measured gap by 0.2 eV on average."}}, "run_times": {"this_property": ["HSE06 single point with band energies, 2 runs (8 atoms): 15 s (18 k-points, bands at 2 k-points) and 57 s (72 k-points, bands at 8 k-points) on 16 vCPUs (AMD EPYC).", "HSE06+SOC single point with band energies (8 atoms, 18 k-points, bands at 2 k-points): 89 s on 16 vCPUs (AMD EPYC).", "Together these used 43 vCPU-minutes."]}}